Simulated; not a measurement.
{"material": "Pt₂Ga₃ on ZnS(110)", "family": "metallic compounds on III–V and II–VI semiconductors", "design": {"semiconductor": "ZnS", "face": "(110)", "contact": "Pt2Ga3"}, "name": "Pt₂Ga₃ on ZnS(110)", "semiconductor": "ZnS", "semiconductor_face": "(110)", "contact": "Pt2Ga3", "contact_structure": "relaxed from COD 7221119", "contact_space_group": "P-3m1", "spin": "none, so any magnetic order is left out", "terminating_element": null, "segregated_element": null, "method": "Periodic cells of alternating semiconductor and contact, each with two interfaces and its own orientation of the contact, which takes the strain. The learned potential PET-MAD chose each cell's endings and arrangement. Our DFT code then relaxed all but the semiconductor's middle in r²SCAN (PAW, 480 eV). A barrier joins r²SCAN's Fermi level to the bulk's HSE06 band edges through the electrostatic potential in that middle, with spin–orbit coupling in the valence edge. It and the interface energy are means of the cell's two interfaces. The interface energy is against the bulk semiconductor and the strained contact, whose strain energy is the learned potential's, at the chemical potentials given, which are in the middle of any range that is left free, and against the pure element for any added atoms. That with no reservoir has each cell at the potentials that favour it least, of those that the two crystals allow. A relaxation has settled once its forces are under 0.12 eV/Å and the next step promises under 0.03 eV, or once they are under 0.35 eV/Å and two steps have gained under 0.03 eV.", "check_against_measurements": {"summary": "This method failed its comparison with measurements on such contacts. Against 47 published barriers of cleanly laid contacts on III–V crystals, nearly all pure metals and two on an antimony-covered face, it was 0.30 eV off (root mean square), and 0.19 eV too low on average. The difference between two contacts on one crystal was 0.22 eV off, which is worse than the 0.17 eV of predicting none, though the difference between two semiconductors under one metal did beat that. These compounds, the ordered alloys and interface energies are unchecked. So these values are this method's, and aren't known to be a real contact's.", "properties": {}}, "notes": ["every interface is clean and at 0 K; the search lets the outer 3 to 4 Å of each crystal mix, which for a reactive metal can take up most or all of the contact, as that may be only 11 Å thick", "the search is short and can miss the lowest arrangement, and the barriers have no image lowering or band bending", "the k-mesh is shifted to leave out the zone's centre, so states at a band's very edge aren't sampled; a negative barrier means that the Fermi level lies in the band, and its size is rough", "VASP supplied the band edges' small steps from the k-mesh to the true extrema, and the spin–orbit shift", "the comparison with measurements above has no II–VI crystal; in a separate one, electron barriers on ZnS, ZnTe and CdTe were nearly 0.4 eV too low"], "caution": "Some of these results are doubtful; see the notes after them.", "electron_barrier_eV": 1.68, "hole_barrier_eV": 1.68, "hse06_band_gap_eV": 3.36, "interface_energy_J_per_m2": 1.0, "interface_energy_with_no_reservoir_J_per_m2": 1.56, "values_are": "means over the cells", "cells_without_a_result": 0, "barrier_standard_error_eV": 0.08, "barrier_standard_error_is": "from the 0.14 eV by which such a contact's cells usually scatter", "chemical_potentials_against_the_elements_eV": {"Zn": -0.98, "S": -0.98, "Pt": -0.8, "Ga": -0.54}, "cells": [{"contact_face": "(0001)", "contact_strains_percent": [3.6, 1.5], "area_angstrom2": 82.1, "formula": "Ga50Pt30S60Zn58", "electron_barrier_eV": 1.73, "hole_barrier_eV": 1.63, "interface_energy_J_per_m2": 1.04, "k_mesh": [4, 4, 1], "largest_force_eV_per_angstrom": 0.077, "relaxation_settled": true, "thickest_mixed_layer_angstrom": 0.0, "contact_atoms": 80, "contact_atoms_over_3.6_angstrom_from_the_semiconductors": 58, "structure_from_the_learned_potential": {"lattice_angstrom": [[-7.62, 0.0, 0.0], [-3.81, -10.776, 0.0], [4.627, 4.265, 45.293]], "species": ["Ga", "Ga", "Ga", "Ga", "Ga", "Pt", "Pt", "Pt", "Pt", "Pt", "Ga", "Ga", "Ga", "Ga", "Ga", "S", "Zn", "S", "S", "Zn", "S", "Zn", "S", "Zn", "S", "Zn", "S", "Zn", "Zn", "S", "S", "S", "S", "Zn", "S", "Zn", "Zn", "Zn", "Zn", "Zn", "Zn", "Zn", "S", "S", "S", "S", "S", "S", "S", "S", "Zn", "Zn", "Zn", "Zn", "S", "S", "S", "S", "Zn", "Zn", "Zn", "Zn", "S", "S", "S", "S", "Zn", "Zn", "Zn", "Zn", "S", "S", "S", "S", "Zn", "Zn", "Zn", "Zn", "S", "S", "S", "S", "Zn", "Zn", "Zn", "Zn", "S", "S", "S", "S", "Zn", "Zn", "Zn", "Zn", "S", "S", "S", "S", "Zn", "Zn", "Zn", "Zn", "S", "S", "S", "S", "Zn", "Zn", "Zn", "Zn", "Zn", "Zn", "S", "Zn", "Zn", "S", "S", "S", "S", "Zn", "Zn", "S", "Zn", "S", "Zn", "S", "Zn", "S", "Zn", "S", "S", "Zn", "S", "Ga", "Ga", "Ga", "Ga", "Ga", "Pt", "Pt", "Pt", "Pt", "Pt", "Ga", "Ga", "Ga", "Ga", "Ga", "Ga", "Ga", "Ga", "Ga", "Ga", "Pt", "Pt", "Pt", "Pt", "Pt", "Ga", "Ga", "Ga", "Ga", "Ga", "Pt", "Pt", "Pt", "Pt", "Pt", "Ga", "Ga", "Ga", "Ga", "Ga", "Ga", "Ga", "Ga", "Ga", "Ga", "Pt", "Pt", "Pt", "Pt", "Pt", "Ga", "Ga", "Ga", "Ga", "Ga", "Pt", "Pt", "Pt", "Pt", "Pt", "Ga", "Ga", "Ga", "Ga", "Ga"], "cartesian_positions_angstrom": [[-3.58, -4.613, -16.71], [-7.328, -6.931, -16.693], [-3.661, -9.042, -16.721], [-7.392, -2.664, -16.693], [-3.515, -0.394, -16.675], [-8.665, -4.77, -15.839], [-1.012, -0.498, -15.849], [-8.69, -9.031, -15.824], [-4.781, -6.791, -15.795], [-4.822, -2.526, -15.763], [-6.157, -0.439, -15.498], [-9.966, -6.9, -15.454], [-6.087, -8.985, -15.332], [-6.247, -4.85, -15.23], [-2.335, -2.508, -15.128], [-5.38, -3.59, -13.534], [-3.888, -5.473, -13.523], [-1.872, -4.082, -13.457], [-9.527, -9.474, -13.422], [-0.211, -0.143, -13.412], [-5.767, -9.395, -13.049], [-7.684, -10.541, -12.715], [-7.64, -6.585, -11.582], [-1.805, -2.802, -11.467], [-3.816, -6.69, -11.502], [-9.459, -7.937, -11.437], [-7.617, -1.349, -11.45], [-5.739, -2.683, -11.389], [-5.809, -7.867, -11.266], [-3.753, -1.458, -11.278], [-9.514, -9.411, -9.593], [-5.734, -4.067, -9.546], [-1.894, -4.053, -9.522], [-7.641, -5.456, -9.592], [-5.709, -9.393, -9.49], [-3.803, -5.379, -9.562], [-7.622, 0.03, -9.536], [-3.788, 0.024, -9.433], [-5.721, -2.709, -7.636], [-9.52, -8.08, -7.648], [-1.899, -2.689, -7.628], [-5.712, -8.062, -7.582], [-3.802, -6.722, -7.641], [-7.614, -1.337, -7.639], [-7.621, -6.73, -7.626], [-3.816, -1.356, -7.579], [-9.529, -9.42, -5.731], [-5.71, -9.432, -5.702], [-5.716, -4.044, -5.722], [-1.902, -4.036, -5.72], [-7.623, -5.391, -5.716], [-3.804, -5.388, -5.717], [-3.815, 0.012, -5.692], [0.006, -0.004, -5.715], [-7.62, -6.735, -3.81], [-3.81, -6.735, -3.81], [-3.81, -1.347, -3.81], [-7.62, -1.347, -3.81], [-5.715, -2.694, -3.81], [-1.905, -2.694, -3.81], [-5.715, -8.082, -3.81], [-9.525, -8.082, -3.81], [-5.715, -4.041, -1.905], [-1.905, -4.041, -1.905], [-5.715, -9.429, -1.905], [-9.525, -9.429, -1.905], [-3.81, 0.0, -1.905], [0.0, 0.0, -1.905], [-3.81, -5.388, -1.905], [-7.62, -5.388, -1.905], [-3.81, -1.347, 0.0], [-7.62, -1.347, 0.0], [-3.81, -6.735, 0.0], [-7.62, -6.735, 0.0], [-5.715, -8.082, 0.0], [-9.525, -8.082, 0.0], [-1.905, -2.694, 0.0], [-5.715, -2.694, 0.0], [-5.715, -9.429, 1.905], [-9.525, -9.429, 1.905], [-1.905, -4.041, 1.905], [-5.715, -4.041, 1.905], [-3.81, -5.388, 1.905], [-7.62, -5.388, 1.905], [0.0, 0.0, 1.905], [-3.81, 0.0, 1.905], [-3.81, -6.735, 3.81], [-7.62, -6.735, 3.81], [-7.62, -1.347, 3.81], [-3.81, -1.347, 3.81], [-1.905, -2.694, 3.81], [-5.715, -2.694, 3.81], [-9.525, -8.082, 3.81], [-5.715, -8.082, 3.81], [-1.904, -4.047, 5.72], [-5.718, -4.04, 5.718], [-9.53, -9.436, 5.701], [-5.712, -9.424, 5.728], [-0.006, -0.008, 5.718], [-3.805, 0.008, 5.696], [-7.617, -5.394, 5.719], [-3.815, -5.392, 5.721], [-3.805, -1.366, 7.578], [-7.619, -6.739, 7.624], [-7.626, -1.346, 7.639], [-3.819, -6.73, 7.641], [-9.529, -8.07, 7.583], [-5.722, -2.698, 7.629], [-5.72, -8.089, 7.649], [-1.899, -2.718, 7.638], [-3.833, 0.009, 9.435], [-7.617, 0.014, 9.54], [-9.531, -9.407, 9.488], [-3.819, -5.388, 9.562], [-7.601, -5.468, 9.591], [-5.728, -4.063, 9.523], [-1.887, -4.077, 9.546], [-5.726, -9.426, 9.59], [-3.868, -1.475, 11.279], [-9.431, -7.882, 11.264], [-1.881, -2.697, 11.393], [-7.622, -1.365, 11.452], [-5.783, -7.953, 11.434], [-3.805, -6.708, 11.496], [-5.815, -2.822, 11.477], [-7.601, -6.6, 11.577], [-7.562, -10.552, 12.71], [-9.48, -9.412, 13.046], [-7.426, -0.147, 13.412], [-5.718, -9.489, 13.416], [-5.752, -4.122, 13.456], [-3.728, -5.506, 13.523], [-2.24, -3.622, 13.528], [-5.294, -2.549, 15.128], [-9.011, -4.881, 15.24], [-9.165, -9.025, 15.332], [-5.289, -6.945, 15.456], [-1.469, -0.485, 15.509], [-2.806, -2.572, 15.762], [-2.854, -6.827, 15.791], [-6.554, -9.081, 15.82], [-6.614, -0.535, 15.842], [-6.586, -4.813, 15.83], [-4.114, -0.438, 16.67], [-7.851, -2.703, 16.69], [-3.965, -9.083, 16.72], [-7.922, -6.975, 16.684], [-4.056, -4.655, 16.708], [-6.567, -0.48, 18.309], [-6.55, -9.082, 18.266], [-2.785, -6.904, 18.28], [-6.565, -4.786, 18.274], [-2.76, -2.586, 18.234], [-4.026, -0.458, 19.222], [-4.039, -9.078, 19.277], [-7.86, -6.927, 19.215], [-4.042, -4.758, 19.252], [-7.864, -2.636, 19.241], [-5.312, -2.613, 20.054], [-1.494, -0.465, 20.052], [-9.12, -9.081, 20.031], [-5.312, -6.924, 20.053], [-9.128, -4.775, 20.05], [-6.567, -0.47, 20.915], [-6.578, -9.084, 20.901], [-2.761, -6.922, 20.921], [-6.576, -4.784, 20.905], [-2.766, -2.612, 20.903], [-4.05, -0.461, 21.891], [-4.045, -9.078, 21.912], [-7.867, -6.934, 21.883], [-4.048, -4.769, 21.907], [-7.864, -2.62, 21.893], [-6.57, -0.459, 23.394], [-6.569, -9.082, 23.386], [-2.758, -6.918, 23.406], [-6.575, -4.771, 23.383], [-2.758, -2.615, 23.394], [-4.043, -0.468, 24.374], [-4.051, -9.072, 24.39], [-7.862, -6.938, 24.369], [-4.043, -4.763, 24.387], [-7.867, -2.612, 24.371], [-5.313, -2.611, 25.256], [-1.499, -0.464, 25.253], [-9.121, -9.08, 25.253], [-5.321, -6.93, 25.255], [-9.124, -4.773, 25.274], [-6.582, -0.45, 26.036], [-6.571, -9.106, 26.049], [-2.787, -6.926, 26.066], [-6.585, -4.77, 26.013], [-2.765, -2.618, 26.07], [-4.06, -0.479, 27.011], [-4.051, -9.056, 27.057], [-7.864, -6.95, 26.978], [-4.072, -4.775, 27.023], [-7.841, -2.598, 27.009]]}, "structure_relaxed_in_r2scan": {"lattice_angstrom": [[-7.62, 0.0, 0.0], [-3.81, -10.776, 0.0], [4.644, 4.285, 45.319]], "species": ["Ga", "Ga", "Ga", "Ga", "Ga", "Pt", "Pt", "Pt", "Pt", "Pt", "Ga", "Ga", "Ga", "Ga", "Ga", "S", "Zn", "S", "S", "Zn", "S", "Zn", "S", "Zn", "S", "Zn", "S", "Zn", "Zn", "S", "S", "S", "S", "Zn", "S", "Zn", "Zn", "Zn", "Zn", "Zn", "Zn", "Zn", "S", "S", "S", "S", "S", "S", "S", "S", "Zn", "Zn", "Zn", "Zn", "S", "S", "S", "S", "Zn", "Zn", "Zn", "Zn", "S", "S", "S", "S", "Zn", "Zn", "Zn", "Zn", "S", "S", "S", "S", "Zn", "Zn", "Zn", "Zn", "S", "S", "S", "S", "Zn", "Zn", "Zn", "Zn", "S", "S", "S", "S", "Zn", "Zn", "Zn", "Zn", "S", "S", "S", "S", "Zn", "Zn", "Zn", "Zn", "S", "S", "S", "S", "Zn", "Zn", "Zn", "Zn", "Zn", "Zn", "S", "Zn", "Zn", "S", "S", "S", "S", "Zn", "Zn", "S", "Zn", "S", "Zn", "S", "Zn", "S", "Zn", "S", "S", "Zn", "S", "Ga", "Ga", "Ga", "Ga", "Ga", "Pt", "Pt", "Pt", "Pt", "Pt", "Ga", "Ga", "Ga", "Ga", "Ga", "Ga", "Ga", "Ga", "Ga", "Ga", "Pt", "Pt", "Pt", "Pt", "Pt", "Ga", "Ga", "Ga", "Ga", "Ga", "Pt", "Pt", "Pt", "Pt", "Pt", "Ga", "Ga", "Ga", "Ga", "Ga", "Ga", "Ga", "Ga", "Ga", "Ga", "Pt", "Pt", "Pt", "Pt", "Pt", "Ga", "Ga", "Ga", "Ga", "Ga", "Pt", "Pt", "Pt", "Pt", "Pt", "Ga", "Ga", "Ga", "Ga", "Ga"], "cartesian_positions_angstrom": [[-3.571, -4.59, -16.761], [-7.317, -6.917, -16.695], [-3.64, -9.04, -16.729], [-7.409, -2.662, -16.73], [-3.507, -0.406, -16.716], [-8.668, -4.772, -15.877], [-1.043, -0.494, -15.839], [-8.677, -9.034, -15.853], [-4.785, -6.77, -15.802], [-4.834, -2.523, -15.78], [-6.182, -0.445, -15.491], [-9.97, -6.9, -15.452], [-6.086, -8.967, -15.327], [-6.25, -4.827, -15.241], [-2.337, -2.55, -15.153], [-5.367, -3.63, -13.514], [-3.862, -5.498, -13.516], [-1.876, -4.082, -13.456], [-9.524, -9.464, -13.346], [-0.164, -0.097, -13.405], [-5.778, -9.415, -13.051], [-7.691, -10.566, -12.71], [-7.648, -6.6, -11.569], [-1.818, -2.81, -11.476], [-3.818, -6.694, -11.475], [-9.468, -7.959, -11.422], [-7.633, -1.351, -11.451], [-5.761, -2.692, -11.4], [-5.806, -7.876, -11.277], [-3.768, -1.472, -11.266], [-9.518, -9.422, -9.565], [-5.745, -4.068, -9.539], [-1.896, -4.057, -9.521], [-7.645, -5.462, -9.592], [-5.715, -9.404, -9.49], [-3.811, -5.371, -9.558], [-7.627, 0.024, -9.542], [-3.795, 0.014, -9.43], [-5.729, -2.712, -7.637], [-9.525, -8.083, -7.64], [-1.898, -2.694, -7.629], [-5.713, -8.066, -7.586], [-3.806, -6.726, -7.638], [-7.619, -1.34, -7.639], [-7.624, -6.739, -7.623], [-3.817, -1.365, -7.577], [-9.53, -9.424, -5.723], [-5.712, -9.434, -5.702], [-5.717, -4.045, -5.718], [-1.903, -4.039, -5.717], [-7.624, -5.392, -5.723], [-3.806, -5.389, -5.724], [-3.816, 0.01, -5.698], [0.003, -0.005, -5.721], [-7.62, -6.735, -3.81], [-3.81, -6.735, -3.81], [-3.81, -1.347, -3.81], [-7.62, -1.347, -3.81], [-5.715, -2.694, -3.81], [-1.905, -2.694, -3.81], [-5.715, -8.082, -3.81], [-9.525, -8.082, -3.81], [-5.715, -4.041, -1.905], [-1.905, -4.041, -1.905], [-5.715, -9.429, -1.905], [-9.525, -9.429, -1.905], [-3.81, 0.0, -1.905], [0.0, 0.0, -1.905], [-3.81, -5.388, -1.905], [-7.62, -5.388, -1.905], [-3.81, -1.347, 0.0], [-7.62, -1.347, 0.0], [-3.81, -6.735, 0.0], [-7.62, -6.735, 0.0], [-5.715, -8.082, 0.0], [-9.525, -8.082, 0.0], [-1.905, -2.694, 0.0], [-5.715, -2.694, 0.0], [-5.715, -9.429, 1.905], [-9.525, -9.429, 1.905], [-1.905, -4.041, 1.905], [-5.715, -4.041, 1.905], [-3.81, -5.388, 1.905], [-7.62, -5.388, 1.905], [0.0, 0.0, 1.905], [-3.81, 0.0, 1.905], [-3.81, -6.735, 3.81], [-7.62, -6.735, 3.81], [-7.62, -1.347, 3.81], [-3.81, -1.347, 3.81], [-1.905, -2.694, 3.81], [-5.715, -2.694, 3.81], [-9.525, -8.082, 3.81], [-5.715, -8.082, 3.81], [-1.904, -4.049, 5.715], [-5.718, -4.043, 5.715], [-9.529, -9.438, 5.699], [-5.712, -9.428, 5.72], [-0.005, -0.008, 5.721], [-3.806, 0.008, 5.699], [-7.618, -5.394, 5.723], [-3.815, -5.392, 5.724], [-3.806, -1.372, 7.574], [-7.619, -6.747, 7.618], [-7.625, -1.348, 7.634], [-3.817, -6.735, 7.635], [-9.53, -8.074, 7.583], [-5.725, -2.701, 7.627], [-5.718, -8.091, 7.638], [-1.895, -2.719, 7.634], [-3.83, 0.001, 9.429], [-7.618, 0.014, 9.537], [-9.529, -9.416, 9.483], [-3.816, -5.382, 9.553], [-7.601, -5.472, 9.587], [-5.73, -4.068, 9.515], [-1.881, -4.08, 9.532], [-5.728, -9.435, 9.56], [-3.86, -1.49, 11.266], [-9.439, -7.886, 11.268], [-1.868, -2.71, 11.394], [-7.617, -1.368, 11.439], [-5.783, -7.972, 11.415], [-3.812, -6.711, 11.466], [-5.812, -2.826, 11.472], [-7.599, -6.611, 11.562], [-7.558, -10.574, 12.699], [-9.476, -9.432, 13.03], [-7.464, -0.124, 13.397], [-5.724, -9.478, 13.336], [-5.756, -4.112, 13.447], [-3.764, -5.516, 13.5], [-2.25, -3.669, 13.5], [-5.295, -2.563, 15.131], [-8.998, -4.842, 15.249], [-9.169, -9.002, 15.306], [-5.272, -6.928, 15.445], [-1.457, -0.477, 15.479], [-2.798, -2.567, 15.769], [-2.835, -6.804, 15.794], [-6.569, -9.064, 15.827], [-6.603, -0.527, 15.823], [-6.574, -4.809, 15.863], [-4.128, -0.453, 16.683], [-7.862, -2.712, 16.728], [-3.992, -9.08, 16.723], [-7.936, -6.963, 16.688], [-4.046, -4.648, 16.753], [-6.571, -0.47, 18.301], [-6.586, -9.082, 18.272], [-2.796, -6.915, 18.294], [-6.575, -4.804, 18.3], [-2.755, -2.565, 18.247], [-4.027, -0.46, 19.209], [-4.064, -9.078, 19.264], [-7.883, -6.948, 19.21], [-4.043, -4.766, 19.275], [-7.87, -2.651, 19.255], [-5.299, -2.619, 20.099], [-1.485, -0.459, 20.074], [-9.118, -9.086, 20.086], [-5.302, -6.924, 20.102], [-9.118, -4.769, 20.099], [-6.519, -0.463, 20.904], [-6.544, -9.071, 20.909], [-2.722, -6.917, 20.925], [-6.547, -4.789, 20.913], [-2.741, -2.58, 20.908], [-4.028, -0.457, 21.895], [-4.017, -9.09, 21.909], [-7.846, -6.944, 21.896], [-4.03, -4.779, 21.913], [-7.848, -2.607, 21.898], [-6.594, -0.466, 23.391], [-6.578, -9.072, 23.399], [-2.769, -6.91, 23.41], [-6.603, -4.753, 23.398], [-2.78, -2.61, 23.403], [-4.061, -0.482, 24.388], [-4.076, -9.07, 24.394], [-7.88, -6.94, 24.39], [-4.076, -4.75, 24.397], [-7.906, -2.611, 24.385], [-5.318, -2.606, 25.201], [-1.502, -0.449, 25.217], [-9.123, -9.078, 25.201], [-5.321, -6.916, 25.205], [-9.118, -4.765, 25.224], [-6.568, -0.436, 26.03], [-6.555, -9.083, 26.064], [-2.78, -6.904, 26.061], [-6.569, -4.75, 26.048], [-2.739, -2.6, 26.107], [-4.05, -0.489, 27.004], [-4.037, -9.029, 27.057], [-7.856, -6.932, 26.996], [-4.034, -4.764, 27.024], [-7.829, -2.598, 27.021]]}}, {"contact_face": "(01-11)", "contact_strains_percent": [3.6, -2.8], "area_angstrom2": 82.1, "formula": "Ga38Pt24S56Zn51", "electron_barrier_eV": 1.77, "hole_barrier_eV": 1.59, "interface_energy_J_per_m2": 1.02, "rough_electron_barriers_at_the_semiconductors_upper_and_lower_faces_from_the_field_in_its_middle_eV": [1.6, 1.95], "k_mesh": [4, 2, 1], "largest_force_eV_per_angstrom": 0.093, "relaxation_settled": true, "thickest_mixed_layer_angstrom": 0.5, "contact_atoms": 62, "contact_atoms_over_3.6_angstrom_from_the_semiconductors": 39, "structure_from_the_learned_potential": {"lattice_angstrom": [[3.81, 5.388, 0.0], [-11.43, 5.388, 0.0], [1.038, -1.797, 38.742]], "species": ["Ga", "Ga", "Ga", "Pt", "Pt", "Pt", "Ga", "Ga", "Ga", "Pt", "Pt", "Pt", "Ga", "Ga", "Ga", "Ga", "Zn", "S", "Ga", "S", "S", "Zn", "S", "S", "Zn", "S", "S", "S", "Zn", "Zn", "Zn", "Zn", "Zn", "Zn", "Zn", "S", "S", "S", "S", "S", "S", "S", "S", "Zn", "Zn", "Zn", "Zn", "S", "S", "S", "S", "Zn", "Zn", "Zn", "Zn", "S", "S", "S", "S", "Zn", "Zn", "Zn", "Zn", "S", "S", "S", "S", "Zn", "Zn", "Zn", "Zn", "S", "S", "S", "S", "Zn", "Zn", "Zn", "Zn", "S", "S", "S", "S", "Zn", "Zn", "Zn", "Zn", "S", "S", "S", "S", "Zn", "Zn", "Zn", "Zn", "S", "S", "S", "S", "Zn", "Zn", "Zn", "Zn", "Zn", "S", "S", "S", "Zn", "Zn", "Zn", "S", "Zn", "S", "Zn", "Zn", "S", "S", "S", "Zn", "S", "S", "Ga", "S", "Zn", "S", "Ga", "Ga", "Ga", "Pt", "Pt", "Pt", "Ga", "Ga", "Pt", "Pt", "Pt", "Ga", "Ga", "Ga", "Ga", "Ga", "Ga", "Pt", "Pt", "Pt", "Ga", "Ga", "Ga", "Pt", "Pt", "Pt", "Ga", "Ga", "Ga", "Ga", "Ga", "Ga", "Pt", "Pt", "Pt", "Ga", "Ga", "Ga", "Pt", "Pt", "Pt", "Ga", "Ga", "Ga"], "cartesian_positions_angstrom": [[0.052, 3.706, -15.261], [-8.762, 5.542, -15.148], [-2.364, 7.334, -15.177], [-0.02, 6.28, -14.932], [-6.153, 4.584, -14.788], [-8.932, 8.132, -14.604], [-3.798, 3.556, -14.401], [-6.416, 7.2, -14.203], [2.297, 5.289, -14.196], [-1.632, 2.408, -13.91], [-6.683, 9.744, -13.767], [-4.038, 6.276, -13.625], [0.685, 1.469, -13.567], [-4.246, 8.862, -13.537], [-1.615, 5.102, -13.431], [-5.336, 4.724, -12.241], [1.967, 3.01, -11.75], [-7.398, 9.324, -11.469], [-1.91, 2.687, -11.491], [-0.145, 4.295, -11.424], [-7.401, 4.198, -11.352], [-3.599, 7.175, -11.256], [-3.989, 3.507, -10.86], [-9.526, 6.918, -9.752], [-7.488, 10.786, -9.688], [-5.555, 6.741, -9.583], [-1.833, 1.35, -9.554], [-2.126, 6.602, -9.466], [-7.598, 5.648, -9.483], [-0.064, 5.536, -9.505], [-3.906, 5.146, -9.183], [-9.511, 8.139, -7.726], [-5.675, 8.116, -7.703], [-2.038, 8.033, -7.629], [-1.845, 2.678, -7.595], [-7.583, 9.472, -7.716], [-7.63, 4.152, -7.661], [0.004, 4.097, -7.647], [-3.853, 3.835, -7.366], [-5.719, 6.782, -5.75], [-1.941, 6.71, -5.697], [-9.525, 6.789, -5.779], [-1.871, 1.315, -5.707], [-7.626, 5.426, -5.708], [-3.85, 5.405, -5.66], [0.042, -0.022, -5.75], [-0.002, 5.4, -5.708], [-7.62, 4.041, -3.81], [-3.81, 4.041, -3.81], [-7.62, 9.429, -3.81], [0.0, 4.041, -3.81], [-5.715, 8.082, -3.81], [-5.715, 2.694, -3.81], [-9.525, 8.082, -3.81], [-1.905, 2.694, -3.81], [-5.715, 6.735, -1.905], [-1.905, 6.735, -1.905], [-9.525, 6.735, -1.905], [-1.905, 1.347, -1.905], [-7.62, 5.388, -1.905], [-3.81, 5.388, -1.905], [0.0, 0.0, -1.905], [0.0, 5.388, -1.905], [-7.62, 4.041, 0.0], [-3.81, 4.041, 0.0], [-7.62, 9.429, 0.0], [0.0, 4.041, 0.0], [-5.715, 8.082, 0.0], [-5.715, 2.694, 0.0], [-9.525, 8.082, 0.0], [-1.905, 2.694, 0.0], [-5.715, 6.735, 1.905], [-1.905, 6.735, 1.905], [-9.525, 6.735, 1.905], [-1.905, 1.347, 1.905], [-7.62, 5.388, 1.905], [-3.81, 5.388, 1.905], [0.0, 0.0, 1.905], [0.0, 5.388, 1.905], [-7.62, 4.041, 3.81], [-3.81, 4.041, 3.81], [-7.62, 9.429, 3.81], [0.0, 4.041, 3.81], [-5.715, 8.082, 3.81], [-5.715, 2.694, 3.81], [1.905, 2.694, 3.81], [-1.905, 2.694, 3.81], [-5.726, 6.744, 5.751], [-1.909, 6.738, 5.706], [-9.521, 6.706, 5.692], [-1.897, 1.337, 5.685], [-7.616, 5.36, 5.751], [-3.823, 5.398, 5.713], [0.004, -0.023, 5.729], [0.001, 5.402, 5.685], [0.028, 4.024, 7.562], [-7.63, 9.412, 7.652], [-3.818, 4.063, 7.643], [-7.632, 4.042, 7.705], [-1.9, 2.722, 7.542], [-1.919, 8.106, 7.589], [-9.507, 8.033, 7.593], [-5.724, 8.062, 7.696], [0.032, 5.45, 9.388], [-1.869, 1.364, 9.426], [-9.508, 6.658, 9.473], [-1.899, 6.727, 9.463], [-3.857, 5.46, 9.536], [-7.606, 10.72, 9.6], [-7.613, 5.285, 9.737], [-5.768, 6.754, 9.654], [-1.976, 2.878, 11.161], [0.048, 4.029, 11.248], [-9.468, 8.033, 11.324], [-1.939, 8.036, 11.369], [-3.894, 4.123, 11.482], [-7.62, 9.385, 11.553], [-7.578, 3.978, 11.705], [-5.656, 8.044, 11.632], [-2.009, 1.525, 12.98], [-9.477, 6.484, 13.015], [0.08, 5.258, 13.204], [-1.862, 6.536, 13.178], [3.588, 5.451, 13.404], [-5.53, 6.776, 13.688], [-3.915, 4.96, 13.751], [-7.298, 3.984, 14.616], [1.253, 2.161, 14.904], [-5.205, 2.695, 14.936], [-7.676, 6.43, 14.953], [1.294, 4.596, 15.215], [-2.759, 1.772, 15.344], [-7.821, 8.925, 15.504], [-5.336, 8.069, 15.781], [-3.151, 4.237, 16.004], [-0.295, 0.644, 16.022], [-0.725, 3.923, 16.338], [-3.053, 6.753, 16.236], [-9.294, 5.217, 16.358], [-5.073, 3.356, 17.341], [-7.098, 6.626, 17.423], [1.852, 4.957, 17.736], [-4.737, 5.837, 18.024], [-7.136, 9.253, 18.002], [-2.062, 2.17, 17.89], [-4.743, 8.404, 18.28], [0.34, 1.323, 18.324], [-2.51, 4.665, 18.494], [-2.487, 7.409, 19.01], [-8.827, 5.558, 18.992], [0.046, 3.854, 18.939], [-6.397, 4.675, 19.452], [-8.842, 8.137, 19.353], [-0.094, 6.515, 19.209], [-4.311, 6.186, 20.602], [-6.786, 9.692, 20.556], [-1.726, 2.501, 20.469], [-4.345, 8.782, 20.959], [0.734, 1.565, 20.851], [-1.848, 5.183, 20.877], [-8.33, 5.946, 21.576], [0.545, 4.163, 21.385], [-1.968, 7.776, 21.496], [-5.947, 4.982, 22.049], [-8.474, 8.49, 21.926], [0.398, 6.755, 21.864], [-6.024, 7.628, 22.45], [2.867, 5.746, 22.26], [-3.425, 4.043, 22.409]]}, "structure_relaxed_in_r2scan": {"lattice_angstrom": [[3.81, 5.388, 0.0], [-11.43, 5.388, 0.0], [1.002, -1.813, 38.742]], "species": ["Ga", "Ga", "Ga", "Pt", "Pt", "Pt", "Ga", "Ga", "Ga", "Pt", "Pt", "Pt", "Ga", "Ga", "Ga", "Ga", "Zn", "S", "Ga", "S", "S", "Zn", "S", "S", "Zn", "S", "S", "S", "Zn", "Zn", "Zn", "Zn", "Zn", "Zn", "Zn", "S", "S", "S", "S", "S", "S", "S", "S", "Zn", "Zn", "Zn", "Zn", "S", "S", "S", "S", "Zn", "Zn", "Zn", "Zn", "S", "S", "S", "S", "Zn", "Zn", "Zn", "Zn", "S", "S", "S", "S", "Zn", "Zn", "Zn", "Zn", "S", "S", "S", "S", "Zn", "Zn", "Zn", "Zn", "S", "S", "S", "S", "Zn", "Zn", "Zn", "Zn", "S", "S", "S", "S", "Zn", "Zn", "Zn", "Zn", "S", "S", "S", "S", "Zn", "Zn", "Zn", "Zn", "Zn", "S", "S", "S", "Zn", "Zn", "Zn", "S", "Zn", "S", "Zn", "Zn", "S", "S", "S", "Zn", "S", "S", "Ga", "S", "Zn", "S", "Ga", "Ga", "Ga", "Pt", "Pt", "Pt", "Ga", "Ga", "Pt", "Pt", "Pt", "Ga", "Ga", "Ga", "Ga", "Ga", "Ga", "Pt", "Pt", "Pt", "Ga", "Ga", "Ga", "Pt", "Pt", "Pt", "Ga", "Ga", "Ga", "Ga", "Ga", "Ga", "Pt", "Pt", "Pt", "Ga", "Ga", "Ga", "Pt", "Pt", "Pt", "Ga", "Ga", "Ga"], "cartesian_positions_angstrom": [[0.035, 3.713, -15.317], [-8.714, 5.516, -15.155], [-2.381, 7.315, -15.217], [-0.035, 6.27, -14.957], [-6.14, 4.532, -14.8], [-8.884, 8.133, -14.665], [-3.818, 3.516, -14.381], [-6.381, 7.205, -14.207], [2.288, 5.288, -14.172], [-1.622, 2.411, -13.932], [-6.666, 9.775, -13.77], [-4.036, 6.301, -13.606], [0.698, 1.499, -13.639], [-4.236, 8.87, -13.507], [-1.646, 5.1, -13.472], [-5.302, 4.719, -12.24], [1.972, 3.082, -11.743], [-7.401, 9.368, -11.456], [-1.929, 2.675, -11.502], [-0.166, 4.293, -11.443], [-7.364, 4.182, -11.335], [-3.611, 7.152, -11.233], [-4.003, 3.474, -10.84], [-9.527, 6.934, -9.756], [-7.485, 10.798, -9.671], [-5.559, 6.744, -9.552], [-1.841, 1.342, -9.556], [-2.131, 6.588, -9.441], [-7.607, 5.657, -9.493], [-0.073, 5.515, -9.5], [-3.913, 5.132, -9.177], [-9.506, 8.145, -7.727], [-5.673, 8.12, -7.691], [-2.048, 8.031, -7.622], [-1.853, 2.675, -7.599], [-7.579, 9.478, -7.705], [-7.632, 4.156, -7.66], [0.002, 4.088, -7.638], [-3.86, 3.829, -7.356], [-5.718, 6.781, -5.74], [-1.946, 6.708, -5.689], [-9.521, 6.788, -5.777], [-1.873, 1.315, -5.703], [-7.623, 5.425, -5.708], [-3.853, 5.406, -5.662], [0.042, -0.018, -5.747], [-0.006, 5.401, -5.71], [-7.62, 4.041, -3.81], [-3.81, 4.041, -3.81], [-7.62, 9.429, -3.81], [0.0, 4.041, -3.81], [-5.715, 8.082, -3.81], [-5.715, 2.694, -3.81], [-9.525, 8.082, -3.81], [-1.905, 2.694, -3.81], [-5.715, 6.735, -1.905], [-1.905, 6.735, -1.905], [-9.525, 6.735, -1.905], [-1.905, 1.347, -1.905], [-7.62, 5.388, -1.905], [-3.81, 5.388, -1.905], [0.0, 0.0, -1.905], [0.0, 5.388, -1.905], [-7.62, 4.041, 0.0], [-3.81, 4.041, 0.0], [-7.62, 9.429, 0.0], [0.0, 4.041, 0.0], [-5.715, 8.082, 0.0], [-5.715, 2.694, 0.0], [-9.525, 8.082, 0.0], [-1.905, 2.694, 0.0], [-5.715, 6.735, 1.905], [-1.905, 6.735, 1.905], [-9.525, 6.735, 1.905], [-1.905, 1.347, 1.905], [-7.62, 5.388, 1.905], [-3.81, 5.388, 1.905], [0.0, 0.0, 1.905], [0.0, 5.388, 1.905], [-7.62, 4.041, 3.81], [-3.81, 4.041, 3.81], [-7.62, 9.429, 3.81], [0.0, 4.041, 3.81], [-5.715, 8.082, 3.81], [-5.715, 2.694, 3.81], [1.905, 2.694, 3.81], [-1.905, 2.694, 3.81], [-5.725, 6.745, 5.749], [-1.908, 6.737, 5.707], [-9.523, 6.712, 5.694], [-1.9, 1.339, 5.69], [-7.616, 5.365, 5.744], [-3.824, 5.397, 5.716], [0.004, -0.022, 5.731], [-0.0, 5.4, 5.688], [0.021, 4.031, 7.57], [-7.631, 9.418, 7.651], [-3.818, 4.067, 7.648], [-7.631, 4.04, 7.676], [-1.905, 2.727, 7.541], [-1.918, 8.108, 7.585], [-9.511, 8.044, 7.589], [-5.725, 8.064, 7.692], [0.024, 5.446, 9.403], [-1.879, 1.368, 9.425], [-9.51, 6.674, 9.465], [-1.899, 6.729, 9.463], [-3.862, 5.466, 9.537], [-7.606, 10.735, 9.592], [-7.614, 5.29, 9.69], [-5.769, 6.757, 9.644], [-1.994, 2.867, 11.171], [0.035, 4.026, 11.272], [-9.467, 8.035, 11.325], [-1.956, 8.072, 11.343], [-3.898, 4.14, 11.496], [-7.62, 9.392, 11.53], [-7.583, 4.015, 11.627], [-5.641, 8.075, 11.613], [-1.996, 1.488, 12.976], [-9.462, 6.495, 13.016], [0.067, 5.282, 13.218], [-1.858, 6.559, 13.162], [3.636, 5.442, 13.409], [-5.51, 6.813, 13.693], [-3.804, 5.082, 13.738], [-7.29, 3.947, 14.81], [1.286, 2.13, 14.94], [-5.213, 2.632, 15.008], [-7.676, 6.374, 14.946], [1.295, 4.571, 15.207], [-2.724, 1.764, 15.34], [-7.809, 8.906, 15.433], [-5.404, 8.038, 15.829], [-3.16, 4.22, 15.983], [-0.3, 0.608, 16.04], [-0.737, 3.933, 16.311], [-3.101, 6.742, 16.302], [-9.314, 5.233, 16.398], [-5.108, 3.399, 17.362], [-7.1, 6.56, 17.405], [1.892, 4.954, 17.734], [-4.741, 5.814, 18.068], [-7.107, 9.161, 17.924], [-2.01, 2.168, 17.853], [-4.772, 8.36, 18.376], [0.388, 1.388, 18.291], [-2.489, 4.66, 18.469], [-2.466, 7.402, 19.008], [-8.818, 5.583, 18.992], [0.051, 3.933, 18.897], [-6.414, 4.668, 19.485], [-8.809, 8.15, 19.38], [-0.07, 6.545, 19.202], [-4.298, 6.154, 20.626], [-6.786, 9.684, 20.506], [-1.714, 2.508, 20.44], [-4.363, 8.751, 20.954], [0.715, 1.565, 20.797], [-1.881, 5.15, 20.855], [-8.367, 5.945, 21.55], [0.526, 4.162, 21.361], [-1.948, 7.78, 21.487], [-5.984, 5.001, 22.071], [-8.478, 8.519, 21.941], [0.409, 6.744, 21.84], [-6.039, 7.645, 22.462], [2.844, 5.759, 22.233], [-3.438, 4.043, 22.453]]}}, {"contact_face": "(10-10)", "contact_strains_percent": [-1.2, -6.6], "area_angstrom2": 82.1, "formula": "Ga48Pt30S56Zn51", "electron_barrier_eV": 1.55, "hole_barrier_eV": 1.81, "interface_energy_J_per_m2": 0.93, "rough_electron_barriers_at_the_semiconductors_upper_and_lower_faces_from_the_field_in_its_middle_eV": [1.68, 1.41], "k_mesh": [4, 2, 1], "largest_force_eV_per_angstrom": 0.078, "relaxation_settled": true, "thickest_mixed_layer_angstrom": 0.2, "contact_atoms": 78, "contact_atoms_over_3.6_angstrom_from_the_semiconductors": 53, "structure_from_the_learned_potential": {"lattice_angstrom": [[3.81, 5.388, 0.0], [-11.43, 5.388, 0.0], [3.467, -1.492, 41.684]], "species": ["Ga", "Ga", "Ga", "Ga", "Pt", "Pt", "Ga", "Ga", "Ga", "Pt", "Pt", "Ga", "Ga", "Ga", "Pt", "Ga", "Pt", "Ga", "Zn", "S", "S", "Zn", "S", "S", "Zn", "S", "Zn", "S", "S", "S", "Zn", "Zn", "Zn", "Zn", "Zn", "Zn", "Zn", "S", "S", "S", "S", "S", "S", "S", "S", "Zn", "Zn", "Zn", "Zn", "S", "S", "S", "S", "Zn", "Zn", "Zn", "Zn", "S", "S", "S", "S", "Zn", "Zn", "Zn", "Zn", "S", "S", "S", "S", "Zn", "Zn", "Zn", "Zn", "S", "S", "S", "S", "Zn", "Zn", "Zn", "Zn", "S", "S", "S", "S", "Zn", "Zn", "Zn", "Zn", "S", "S", "S", "S", "Zn", "Zn", "Zn", "Zn", "S", "S", "S", "S", "Zn", "Zn", "Zn", "Zn", "Zn", "Zn", "S", "S", "Zn", "S", "S", "Zn", "Zn", "Zn", "S", "Zn", "S", "Zn", "S", "S", "S", "S", "S", "Ga", "Ga", "S", "Ga", "Ga", "Ga", "Pt", "Pt", "Pt", "Ga", "Ga", "Pt", "Ga", "Ga", "Ga", "Pt", "Pt", "Ga", "Pt", "Pt", "Ga", "Ga", "Ga", "Ga", "Ga", "Ga", "Ga", "Ga", "Ga", "Pt", "Pt", "Pt", "Pt", "Pt", "Pt", "Pt", "Pt", "Ga", "Ga", "Ga", "Ga", "Ga", "Ga", "Ga", "Ga", "Ga", "Ga", "Ga", "Ga", "Pt", "Pt", "Pt", "Pt", "Pt", "Pt", "Pt", "Pt", "Ga", "Ga", "Ga", "Ga"], "cartesian_positions_angstrom": [[-0.209, 1.084, -15.756], [-1.824, 5.023, -15.169], [-7.048, 7.807, -15.565], [-6.097, 3.929, -15.483], [-6.499, 10.082, -14.502], [-0.02, 3.341, -14.632], [2.318, 4.103, -14.547], [-3.542, 7.026, -14.416], [-2.482, 2.455, -14.519], [-1.13, 7.396, -14.217], [-5.779, 6.14, -14.122], [-8.052, 5.197, -13.534], [-4.03, 4.401, -13.637], [-10.062, 6.988, -13.406], [-1.07, 0.879, -13.203], [0.288, 5.512, -13.239], [-7.764, 7.84, -13.032], [-5.586, 7.484, -11.912], [-1.809, 7.904, -11.777], [-7.838, 9.918, -11.585], [-3.927, 9.169, -11.551], [-1.788, 2.593, -11.455], [-3.722, 3.947, -11.355], [-0.04, 4.193, -11.255], [1.923, 2.965, -11.132], [-5.744, 6.613, -9.679], [-7.675, 5.243, -9.666], [-1.921, 6.804, -9.629], [-9.484, 6.741, -9.492], [-1.887, 1.412, -9.413], [-3.742, 5.386, -9.53], [-7.622, 10.847, -9.438], [-0.007, 5.515, -9.377], [-5.719, 8.015, -7.721], [-1.908, 8.099, -7.678], [-9.516, 8.088, -7.571], [-1.897, 2.76, -7.544], [-7.652, 4.013, -7.684], [-7.592, 9.405, -7.637], [-3.817, 4.071, -7.614], [0.022, 4.072, -7.561], [-5.731, 6.734, -5.76], [-1.91, 6.763, -5.747], [-9.517, 6.719, -5.705], [-1.889, 1.348, -5.696], [-7.622, 5.356, -5.741], [-3.813, 5.405, -5.702], [0.009, -0.013, -5.713], [0.0, 5.422, -5.673], [-7.62, 4.041, -3.81], [-3.81, 4.041, -3.81], [-7.62, 9.429, -3.81], [0.0, 4.041, -3.81], [-5.715, 8.082, -3.81], [-5.715, 2.694, -3.81], [-9.525, 8.082, -3.81], [-1.905, 2.694, -3.81], [-5.715, 6.735, -1.905], [-1.905, 6.735, -1.905], [-9.525, 6.735, -1.905], [-1.905, 1.347, -1.905], [-7.62, 5.388, -1.905], [-3.81, 5.388, -1.905], [0.0, 0.0, -1.905], [0.0, 5.388, -1.905], [-7.62, 4.041, 0.0], [-3.81, 4.041, 0.0], [-7.62, 9.429, 0.0], [0.0, 4.041, 0.0], [-5.715, 8.082, 0.0], [-5.715, 2.694, 0.0], [-9.525, 8.082, 0.0], [-1.905, 2.694, 0.0], [-5.715, 6.735, 1.905], [-1.905, 6.735, 1.905], [-9.525, 6.735, 1.905], [-1.905, 1.347, 1.905], [-7.62, 5.388, 1.905], [-3.81, 5.388, 1.905], [0.0, 0.0, 1.905], [0.0, 5.388, 1.905], [-7.62, 4.041, 3.81], [-3.81, 4.041, 3.81], [-7.62, 9.429, 3.81], [0.0, 4.041, 3.81], [-5.715, 8.082, 3.81], [-5.715, 2.694, 3.81], [1.905, 2.694, 3.81], [-1.905, 2.694, 3.81], [-5.711, 6.721, 5.708], [-1.899, 6.754, 5.733], [-9.53, 6.713, 5.693], [-1.909, 1.343, 5.7], [-7.62, 5.377, 5.722], [-3.797, 5.387, 5.726], [-0.009, -0.011, 5.715], [-0.003, 5.389, 5.711], [-0.007, 4.037, 7.609], [-7.631, 9.388, 7.609], [-7.622, 4.042, 7.654], [-3.788, 4.084, 7.681], [-1.882, 8.118, 7.629], [-9.552, 8.059, 7.585], [-5.711, 8.065, 7.607], [-1.905, 2.694, 7.595], [-7.666, 10.743, 9.502], [-7.637, 5.41, 9.558], [-1.927, 1.311, 9.454], [-9.57, 6.691, 9.475], [0.004, 5.312, 9.575], [-5.712, 6.715, 9.521], [-1.845, 6.771, 9.543], [-3.752, 5.444, 9.61], [1.652, 2.7, 11.306], [-1.767, 8.147, 11.364], [-7.649, 3.972, 11.454], [-1.814, 2.642, 11.339], [-7.743, 9.333, 11.406], [-5.77, 8.038, 11.422], [-0.091, 4.13, 11.518], [-3.679, 4.146, 11.578], [-9.943, 6.64, 13.146], [-5.978, 6.657, 13.255], [-2.109, 1.26, 13.176], [3.36, 5.114, 13.417], [-6.98, 4.389, 13.675], [-1.823, 7.814, 13.706], [-2.737, 4.562, 13.841], [-7.982, 7.132, 14.395], [0.775, 2.937, 14.875], [-1.728, 2.673, 15.08], [-2.69, 6.455, 15.478], [-8.424, 9.284, 15.528], [-5.146, 6.026, 15.697], [-0.279, 7.36, 15.672], [-7.511, 5.166, 15.901], [-6.075, 9.877, 15.882], [-0.406, 0.972, 16.527], [-1.064, 4.614, 16.493], [-3.581, 4.139, 16.951], [-4.639, 8.125, 17.092], [-5.98, 3.448, 16.987], [1.079, 5.677, 16.999], [-9.506, 6.93, 17.011], [-6.997, 7.448, 17.15], [2.328, 3.787, 18.113], [-2.528, 2.363, 18.368], [-3.124, 6.368, 18.136], [-8.257, 5.027, 18.347], [-5.602, 7.878, 19.55], [-10.48, 6.704, 19.34], [0.066, 5.188, 19.322], [-4.676, 3.991, 19.463], [-7.971, 7.283, 19.585], [2.505, 5.887, 19.614], [-2.234, 4.559, 19.638], [-3.124, 8.519, 19.563], [-8.977, 4.839, 20.81], [1.446, 3.514, 20.818], [-3.288, 2.197, 20.916], [-4.236, 6.191, 20.939], [-7.488, 9.542, 20.856], [-0.821, 2.75, 20.991], [-1.732, 6.766, 20.929], [-6.536, 5.489, 20.926], [1.721, 5.71, 22.134], [-2.996, 4.348, 22.2], [-3.87, 8.415, 22.122], [-8.816, 7.031, 22.114], [-6.138, 9.961, 23.327], [0.534, 3.255, 23.458], [-0.374, 7.255, 23.452], [-5.178, 5.917, 23.45], [-8.455, 9.255, 23.319], [-1.748, 2.471, 23.509], [-2.69, 6.583, 23.431], [-7.487, 5.204, 23.402], [-9.528, 6.848, 24.672], [1.035, 5.446, 24.851], [-3.679, 4.195, 24.726], [-4.697, 8.182, 24.687], [-0.387, 0.641, 24.814], [-1.304, 4.838, 24.816], [-5.965, 3.418, 24.881], [-7.083, 7.621, 24.708]]}, "structure_relaxed_in_r2scan": {"lattice_angstrom": [[3.81, 5.388, 0.0], [-11.43, 5.388, 0.0], [3.486, -1.479, 41.684]], "species": ["Ga", "Ga", "Ga", "Ga", "Pt", "Pt", "Ga", "Ga", "Ga", "Pt", "Pt", "Ga", "Ga", "Ga", "Pt", "Ga", "Pt", "Ga", "Zn", "S", "S", "Zn", "S", "S", "Zn", "S", "Zn", "S", "S", "S", "Zn", "Zn", "Zn", "Zn", "Zn", "Zn", "Zn", "S", "S", "S", "S", "S", "S", "S", "S", "Zn", "Zn", "Zn", "Zn", "S", "S", "S", "S", "Zn", "Zn", "Zn", "Zn", "S", "S", "S", "S", "Zn", "Zn", "Zn", "Zn", "S", "S", "S", "S", "Zn", "Zn", "Zn", "Zn", "S", "S", "S", "S", "Zn", "Zn", "Zn", "Zn", "S", "S", "S", "S", "Zn", "Zn", "Zn", "Zn", "S", "S", "S", "S", "Zn", "Zn", "Zn", "Zn", "S", "S", "S", "S", "Zn", "Zn", "Zn", "Zn", "Zn", "Zn", "S", "S", "Zn", "S", "S", "Zn", "Zn", "Zn", "S", "Zn", "S", "Zn", "S", "S", "S", "S", "S", "Ga", "Ga", "S", "Ga", "Ga", "Ga", "Pt", "Pt", "Pt", "Ga", "Ga", "Pt", "Ga", "Ga", "Ga", "Pt", "Pt", "Ga", "Pt", "Pt", "Ga", "Ga", "Ga", "Ga", "Ga", "Ga", "Ga", "Ga", "Ga", "Pt", "Pt", "Pt", "Pt", "Pt", "Pt", "Pt", "Pt", "Ga", "Ga", "Ga", "Ga", "Ga", "Ga", "Ga", "Ga", "Ga", "Ga", "Ga", "Ga", "Pt", "Pt", "Pt", "Pt", "Pt", "Pt", "Pt", "Pt", "Ga", "Ga", "Ga", "Ga"], "cartesian_positions_angstrom": [[-0.204, 1.082, -15.777], [-1.83, 5.016, -15.118], [-7.008, 7.792, -15.59], [-6.087, 3.908, -15.485], [-6.471, 10.067, -14.518], [-0.024, 3.322, -14.653], [2.298, 4.092, -14.602], [-3.536, 6.956, -14.348], [-2.498, 2.459, -14.535], [-1.152, 7.414, -14.164], [-5.797, 6.121, -14.044], [-8.068, 5.19, -13.512], [-4.038, 4.376, -13.598], [-10.046, 7.006, -13.462], [-1.107, 0.854, -13.231], [0.233, 5.488, -13.242], [-7.746, 7.887, -13.031], [-5.583, 7.501, -11.898], [-1.819, 7.876, -11.76], [-7.845, 9.923, -11.623], [-3.928, 9.186, -11.512], [-1.788, 2.585, -11.478], [-3.726, 3.93, -11.325], [-0.039, 4.176, -11.248], [1.911, 2.942, -11.168], [-5.741, 6.633, -9.654], [-7.67, 5.262, -9.645], [-1.923, 6.8, -9.603], [-9.488, 6.75, -9.487], [-1.886, 1.408, -9.428], [-3.749, 5.385, -9.526], [-7.623, 10.846, -9.462], [-0.007, 5.512, -9.383], [-5.715, 8.025, -7.713], [-1.906, 8.103, -7.675], [-9.516, 8.09, -7.578], [-1.893, 2.756, -7.56], [-7.647, 4.021, -7.665], [-7.594, 9.412, -7.643], [-3.813, 4.069, -7.605], [0.023, 4.071, -7.556], [-5.729, 6.737, -5.751], [-1.908, 6.762, -5.739], [-9.518, 6.724, -5.702], [-1.888, 1.35, -5.698], [-7.622, 5.363, -5.74], [-3.812, 5.408, -5.704], [0.008, -0.012, -5.722], [0.001, 5.423, -5.677], [-7.62, 4.041, -3.81], [-3.81, 4.041, -3.81], [-7.62, 9.429, -3.81], [0.0, 4.041, -3.81], [-5.715, 8.082, -3.81], [-5.715, 2.694, -3.81], [-9.525, 8.082, -3.81], [-1.905, 2.694, -3.81], [-5.715, 6.735, -1.905], [-1.905, 6.735, -1.905], [-9.525, 6.735, -1.905], [-1.905, 1.347, -1.905], [-7.62, 5.388, -1.905], [-3.81, 5.388, -1.905], [0.0, 0.0, -1.905], [0.0, 5.388, -1.905], [-7.62, 4.041, 0.0], [-3.81, 4.041, 0.0], [-7.62, 9.429, 0.0], [0.0, 4.041, 0.0], [-5.715, 8.082, 0.0], [-5.715, 2.694, 0.0], [-9.525, 8.082, 0.0], [-1.905, 2.694, 0.0], [-5.715, 6.735, 1.905], [-1.905, 6.735, 1.905], [-9.525, 6.735, 1.905], [-1.905, 1.347, 1.905], [-7.62, 5.388, 1.905], [-3.81, 5.388, 1.905], [0.0, 0.0, 1.905], [0.0, 5.388, 1.905], [-7.62, 4.041, 3.81], [-3.81, 4.041, 3.81], [-7.62, 9.429, 3.81], [0.0, 4.041, 3.81], [-5.715, 8.082, 3.81], [-5.715, 2.694, 3.81], [1.905, 2.694, 3.81], [-1.905, 2.694, 3.81], [-5.714, 6.724, 5.704], [-1.902, 6.753, 5.724], [-9.531, 6.716, 5.691], [-1.91, 1.346, 5.699], [-7.622, 5.379, 5.726], [-3.8, 5.388, 5.73], [-0.012, -0.008, 5.72], [-0.004, 5.392, 5.714], [-0.008, 4.04, 7.596], [-7.635, 9.395, 7.606], [-7.629, 4.043, 7.642], [-3.794, 4.083, 7.669], [-1.888, 8.122, 7.619], [-9.554, 8.066, 7.583], [-5.716, 8.071, 7.602], [-1.908, 2.7, 7.597], [-7.672, 10.754, 9.504], [-7.648, 5.413, 9.555], [-1.93, 1.325, 9.453], [-9.572, 6.698, 9.464], [0.003, 5.322, 9.562], [-5.723, 6.716, 9.501], [-1.856, 6.772, 9.521], [-3.76, 5.448, 9.599], [1.656, 2.715, 11.296], [-1.787, 8.148, 11.334], [-7.673, 3.981, 11.429], [-1.806, 2.664, 11.34], [-7.749, 9.355, 11.396], [-5.791, 8.04, 11.402], [-0.082, 4.146, 11.489], [-3.699, 4.138, 11.544], [-9.976, 6.684, 13.152], [-6.023, 6.671, 13.235], [-2.11, 1.272, 13.165], [3.36, 5.122, 13.437], [-6.987, 4.399, 13.671], [-1.844, 7.839, 13.665], [-2.972, 4.493, 13.92], [-8.024, 7.117, 14.406], [0.733, 2.944, 14.953], [-1.793, 2.649, 15.092], [-2.708, 6.459, 15.422], [-8.43, 9.277, 15.547], [-5.147, 6.03, 15.72], [-0.32, 7.36, 15.718], [-7.504, 5.177, 15.917], [-6.065, 9.86, 15.882], [-0.379, 0.943, 16.53], [-1.05, 4.675, 16.363], [-3.515, 4.117, 16.98], [-4.649, 8.119, 17.13], [-5.967, 3.48, 17.012], [1.092, 5.657, 16.984], [-9.494, 6.92, 17.022], [-7.005, 7.465, 17.167], [2.246, 3.757, 18.178], [-2.467, 2.366, 18.391], [-3.14, 6.342, 18.128], [-8.227, 5.025, 18.37], [-5.582, 7.858, 19.578], [-10.468, 6.675, 19.354], [0.06, 5.202, 19.313], [-4.643, 3.948, 19.516], [-7.958, 7.283, 19.599], [2.507, 5.896, 19.631], [-2.237, 4.577, 19.664], [-3.095, 8.486, 19.55], [-8.933, 4.801, 20.812], [1.457, 3.514, 20.785], [-3.27, 2.192, 20.961], [-4.226, 6.188, 20.995], [-7.47, 9.556, 20.828], [-0.811, 2.775, 21.003], [-1.718, 6.769, 20.925], [-6.522, 5.494, 20.914], [1.742, 5.707, 22.136], [-2.942, 4.347, 22.22], [-3.849, 8.416, 22.143], [-8.83, 7.024, 22.097], [-6.121, 9.94, 23.334], [0.542, 3.265, 23.497], [-0.358, 7.238, 23.472], [-5.162, 5.899, 23.463], [-8.447, 9.251, 23.28], [-1.745, 2.459, 23.539], [-2.686, 6.582, 23.456], [-7.492, 5.222, 23.39], [-9.522, 6.844, 24.665], [1.046, 5.432, 24.905], [-3.666, 4.182, 24.768], [-4.685, 8.18, 24.706], [-0.376, 0.637, 24.799], [-1.292, 4.85, 24.814], [-5.968, 3.442, 24.812], [-7.073, 7.596, 24.652]]}}], "notes_on_the_results": {"notes": ["in cells 2 and 3 the two interfaces together are rich in the semiconductor's anions, as the search could choose among a face's endings and add atoms; a real contact with fewer to draw on could have another barrier", "the search could add or remove atoms at the chemical potentials given, as if from a reservoir, and the interface energy includes what that gained; had the two crystals been their only source, with pure elements left over, the same cells would give 1.56 J/m², or less if those elements reacted in turn", "the calculated gap is 0.2 to 0.4 eV narrower than the measured one"]}, "run_times": ["structure search with the learned potential PET-MAD, 4 runs (169 to 198 atoms): 678 to 861 s each on 16 vCPUs (AMD EPYC).", "r²SCAN relaxation in our DFT code, 3 runs (169 to 198 atoms): 196 to 391 s each on 16 vCPUs (Intel Xeon).", "r²SCAN single point in our DFT code (198 atoms): 1,426 s on 60 vCPUs (Intel Xeon).", "r²SCAN single point in our DFT code, 2 runs (169 to 185 atoms): 149 to 233 s each on 16 vCPUs (AMD EPYC, Intel Xeon)."]}